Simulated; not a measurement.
{"material": "A free film of rock salt (Fm-3m) MgO with (110) faces, 10 layers of cations thick, in a 2×2 cell, at its crystal's own lattice, with 2 × (O added as a peroxide) on each face of the cell", "series": ["A free film of rock salt (Fm-3m) MgO with (110) faces, 10 layers of cations thick, in a 2×2 cell, at its crystal's own lattice, with both faces ended alike. What changes is the ending."], "method": "Plane-wave PAW DFT in VASP 6.6.1, with static nuclei and a 600 eV cutoff, on a neutral periodic film of Mg40O44 with 14 Å of vacuum and a dipole correction. It was cut from the crystal's r²SCAN+rVV10 structure (indexed on a cell of 4.187, 4.187 and 4.187 Å at 90.0°, 90.0° and 90.0°), with a face of 5.921 × 8.374 Å at 90.0°. Energies are on a 3×1 k-mesh that is shifted off Γ. Levels are on a 3×2 one with Γ, which can miss a band's edge, and so are HSE06's energies, as differences from r²SCAN+rVV10's. One-shot HSE06 is HSE06's energy and levels on r²SCAN+rVV10's orbitals, without self-consistency. There is no vibrational energy, substrate or electrode. The learned potential PET-MAD, with an electrostatic term of ours, relaxed 430 arrangements of a face on 1 cut of the crystal, with the inside held, and then 25 whole films. With its steps, r²SCAN+rVV10 relaxed 1 structure. No larger cell was searched, and no other phase unless the film fell into it. Its cations were cut only as they can be in the face's smallest cell. Every atom was free, with no symmetry. The other functionals' values are single points on that structure and on its crystal's. By our own marks, a film keeps its phase if at most a twentieth of its middle layers' bonds break, as few are new, and as vectors they lie within 0.35 Å of the crystal's on average. A bond that moves by over 1.2 Å counts as broken.", "known_errors": ["We have no measured energy for this sort of ending.", "The crystals' ionisation energies in HSE06, one-shot or self-consistent, against 9 from photoemission on oxides and GaN: 7% off on average (our mark is 10%), and 3 are too large in size; the changes between them are 71% off (mark 50%), and 24 of 27 go the right way. This missed our marks.", "A search with twice the effort, from another seed, found a lower form, by over 0.02 J/m², in 3 of 34 films with an ending or moved ions that keep their phase. The largest gain was 0.09 J/m², or 8% of their mean surface energy.", "The records give the forms so found, but a film with no such start may have missed as much.", "In PBEsol, Quantum ESPRESSO's energies for each area differ from VASP's by 1.1% on average, in 82 of our bare films.", "On average over the 12 of our bare MgO films that had both, one-shot HSE06 differs from self-consistent HSE06 by 0.3% in the energy for each area, +0.18 eV (+3.1%) in the ionisation energy and +0.05 eV (+1.3%) in the gap."], "thickness_at_the_crystal's_density_nm": 1.48, "r²SCAN+rVV10_phase": "Of the 144 bonds that its middle has as cut, it has broken 0, and it has made 0 new. As vectors they lie 0.03 Å from the crystal's. The coordination there is 6.0. So it keeps its phase.", "energies": {"about": "The film's energy over that of its crystal and the gases, for the area of its two faces, so it's their mean. The cell takes up 2 O2, as free molecules at 0 K.", "surface_energy_J_per_m2": {"r²SCAN+rVV10": 2.445, "r²SCAN": 2.301, "PBEsol": 2.118, "LDA": 2.12, "one-shot HSE06": 2.213, "spread_as_percent_of_the_main_value": 13}, "the_compound's_usual_phase": "rock salt (Fm-3m)", "the_film's_energy_over_that_phase's_crystal_and_the_gases_meV_per_cation": {"r²SCAN+rVV10": 378.3, "r²SCAN": 356.1, "PBEsol": 327.7, "LDA": 328.0, "one-shot HSE06": 342.4}, "coverage": "4.03 × (O added as a peroxide) per nm²", "energy_of_the_change_from_the_bare_film_eV": {"for": "each (O added as a peroxide)", "r²SCAN+rVV10": -0.4, "r²SCAN": -0.336, "PBEsol": -0.382, "LDA": -0.666, "one-shot HSE06": -0.305, "methods_agree_on_the_sign": "yes"}}, "r²SCAN+rVV10_stress": {"about": "The film's stress beyond its crystal's, as the mean of its two faces. It's positive where a face would shrink, and x is along the cell's first axis.", "surface_stress_N_per_m": {"xx": -2.79, "yy": 2.72, "xy": 0.0}}, "levels_eV": {"the_top's_vacuum_over_the_bottom's": {"r²SCAN+rVV10": 0.0, "r²SCAN": 0.0, "PBEsol": 0.0, "LDA": 0.0}, "about_the_edges": "Against the vacuum beside each face. The film's own edges are its last filled and first empty levels, wherever in the film they lie. The crystal's edges are those of the bulk, placed by the mean potential at the middle layers' cations, so they leave out surface states and confinement.", "the_film's_own_edges": {"r²SCAN+rVV10": {"top": {"ionisation_energy": 5.69, "electron_affinity": 2.03}, "bottom": {"ionisation_energy": 5.69, "electron_affinity": 2.02}, "gap": 3.66}, "one-shot HSE06": {"top": {"ionisation_energy": 6.56, "electron_affinity": 1.88}, "bottom": {"ionisation_energy": 6.56, "electron_affinity": 1.88}, "gap": 4.68}}, "the_crystal's_edges": {"r²SCAN+rVV10": {"top": {"ionisation_energy": 6.02, "electron_affinity": 0.27}, "bottom": {"ionisation_energy": 6.02, "electron_affinity": 0.27}, "gap": 5.75}, "one-shot HSE06": {"top": {"ionisation_energy": 6.8, "electron_affinity": 0.2}, "bottom": {"ionisation_energy": 6.8, "electron_affinity": 0.2}, "gap": 6.6}}, "change_in_the_crystal's_ionisation_energy_from_the_bare_film_as_the_faces'_mean": {"r²SCAN+rVV10": 0.21, "one-shot HSE06": 0.21, "methods_agree_on_the_sign": "yes"}, "a_triplet's_energy_over_this_state_in_r²SCAN+rVV10": "about 3.7. "}, "r²SCAN+rVV10_structure": {"about": "Coordinations are Hoppe's effective ones, with their weighted bond lengths. An anion's charge is Bader's, with its hydrogens'. A face's anions are those down to 1.2 Å under its outer layer of cations.", "space_group_within_0.05_A": "P1", "its_cut_leaves_two_like_faces": true, "the_crystal": {"coordination": 6.0, "bond_A": 2.093, "bader_charge_e": 1.67, "anions": ["4 O on 6 cations at 2.09 Å, -1.67 e"]}, "layers_of_cations_from_the_top": {"coordination": [3.9, 5.9, 5.9, 6.0, 6.0, 6.0, 6.0, 5.9, 5.9, 3.9], "bond_A": [1.987, 2.085, 2.09, 2.093, 2.094, 2.094, 2.093, 2.09, 2.085, 1.987], "bader_charge_e": [1.66, 1.67, 1.67, 1.67, 1.67, 1.67, 1.67, 1.67, 1.67, 1.66]}, "spacings_between_them_A": [1.578, 1.481, 1.485, 1.48, 1.483, 1.48, 1.484, 1.481, 1.578], "their_changes_from_the_crystal's_percent": [6.6, 0.1, 0.3, 0.0, 0.2, 0.0, 0.3, 0.0, 6.6], "each_face's_anions_and_any_foreign_ones_inside": {"top": ["2 O on 4 cations at 1.99 Å, -1.63 e", "2 O of a peroxide on 2 cations at 2.03 Å, -0.81 e", "2 O of a peroxide on 3 cations at 2.09 Å, -0.91 e"], "bottom": ["2 O on 4 cations at 1.99 Å, -1.63 e", "2 O of a peroxide on 2 cations at 2.03 Å, -0.81 e", "2 O of a peroxide on 3 cations at 2.09 Å, -0.91 e"]}, "cell_A": [[5.921, 0.0, 0.0], [0.0, 8.374, 0.0], [0.0, 0.0, 29.2]], "fractional_positions": {"O": "0.4588 0.6321 0.7607; 0.9588 0.3684 0.7607; 0.4967 0.7667 0.7276; 0.9967 0.2339 0.7276; 0.0091 0.7601 0.7268; 0.5091 0.2405 0.7268; 0.7494 0.9967 0.6782; 0.2494 0.0039 0.6781; 0.2460 0.5048 0.6766; 0.7460 0.4957 0.6766; 0.5009 0.7530 0.6271; 0.0009 0.2475 0.6271; 0.9997 0.7523 0.6263; 0.4997 0.2482 0.6263; 0.2496 0.5001 0.5763; 0.7496 0.5003 0.5762; 0.7499 0.0007 0.5760; 0.2499 0.9998 0.5759; 0.4998 0.7503 0.5255; 0.9998 0.2500 0.5253; 0.9996 0.7504 0.5253; 0.4996 0.2501 0.5252; 0.2496 0.5004 0.4748; 0.7496 0.0000 0.4747; 0.7497 0.5003 0.4746; 0.2497 0.0000 0.4745; 0.4999 0.7497 0.4240; 0.9998 0.7506 0.4240; 0.9995 0.2503 0.4237; 0.4995 0.2501 0.4237; 0.2496 0.5023 0.3737; 0.7496 0.9981 0.3737; 0.7508 0.5030 0.3729; 0.2508 0.9974 0.3728; 0.9959 0.2457 0.3234; 0.4959 0.2547 0.3234; 0.4993 0.7538 0.3218; 0.9993 0.7467 0.3218; 0.2589 0.5100 0.2732; 0.7589 0.9904 0.2732; 0.7465 0.5166 0.2724; 0.2465 0.9838 0.2724; 0.2086 0.1184 0.2393; 0.7086 0.3820 0.2393", "Mg": "0.1460 0.5539 0.7401; 0.6460 0.4466 0.7401; 0.4994 0.0111 0.7232; 0.9994 0.9895 0.7232; 0.7586 0.7366 0.6800; 0.2585 0.2639 0.6799; 0.2500 0.7507 0.6753; 0.7499 0.2499 0.6752; 0.4982 0.5012 0.6284; 0.9982 0.4992 0.6284; 0.0002 0.0003 0.6254; 0.5002 0.0002 0.6253; 0.7499 0.7492 0.5764; 0.2499 0.2512 0.5763; 0.2495 0.7487 0.5758; 0.7495 0.2517 0.5757; 0.4996 0.4998 0.5258; 0.9997 0.5000 0.5257; 0.9997 0.0004 0.5251; 0.4997 0.0005 0.5250; 0.7497 0.7499 0.4750; 0.2496 0.7499 0.4749; 0.2497 0.2506 0.4743; 0.7496 0.2504 0.4742; 0.4994 0.4986 0.4243; 0.9994 0.0017 0.4242; 0.9998 0.4992 0.4237; 0.4998 0.0012 0.4235; 0.7501 0.7501 0.3746; 0.2501 0.7502 0.3746; 0.2481 0.2494 0.3716; 0.7481 0.2512 0.3715; 0.4999 0.5006 0.3247; 0.9999 0.9998 0.3247; 0.0084 0.4867 0.3200; 0.5084 0.0138 0.3200; 0.2494 0.7394 0.2768; 0.7493 0.7611 0.2768; 0.3958 0.3039 0.2599; 0.8959 0.1965 0.2599"}}, "run_times": ["a search of the faces with the learned potential PET-MAD, 5 runs (20 to 84 atoms): 69 to 183 s each on 16 vCPUs (AMD EPYC, Intel Xeon).", "relaxations with the learned potential PET-MAD (84 atoms): 54 s on 8 vCPUs (AMD EPYC).", "a film's PBEsol single point in Quantum ESPRESSO (20 atoms): 116 s on 16 vCPUs (AMD EPYC).", "a crystal's PBEsol single point in Quantum ESPRESSO (2 atoms): 17 s on 8 vCPUs (AMD EPYC)."]}